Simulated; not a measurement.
{"formula": "LaTaO4", "space_group": "Cmc2_1", "property": "Seebeck coefficient against doping and temperature", "of": {"carriers": "holes"}, "method": {"name": "Boltzmann equation at a constant relaxation time, on r²SCAN's bands with spin–orbit coupling", "program": "The DFT code and BoltzTraP2 26.3.1", "known_error": "In our only tests with gaps over 1 eV in r²SCAN, on three oxides and TiCoSb, whose gaps reach 2.2 eV, it fell short of all 14 measured coefficients, typically by a third."}, "notes": ["BoltzTraP2 interpolated the bands from 272 k-points that symmetry leaves distinct, and misses further points near the edges by about 1 meV.", "Each mass is that of one parabolic band with as many holes and the same conductivity or Seebeck coefficient.", "The values without an axis are for grains of all orientations side by side.", "While one sign of carrier conducts, the coefficient depends on how the relaxation time changes with energy, and not on its length. The second set of values has scattering in proportion to the density of states, which in doped crystals missed measurements by more, nearly always falling short, and sometimes had the wrong sign.", "Doping only moves the Fermi level in the static crystal's bands, which is crude at 10²¹ per cm³. Phonon drag and polarons are left out, and whether the crystal can be so doped or so heated isn't calculated.", "The remaining notes are on the crystal's structure and ground state.", "In a wide-gap oxide of Ti, V, Nb, Ta, Mo or W, the gap in r²SCAN is typically 0 to 15% below the measured edge of absorption, by our tests."], "caution": "Some of these results are doubtful; see the notes after them.", "structure": {"cell": {"a": 3.952, "b": 14.714, "c": 5.648}, "sites": [["La", "4a", 0, 0.1712, 0], ["Ta", "4a", 0, 0.4149, 0.047], ["O", "4a", 0, 0.0865, 0.5798], ["O", "4a", 0, 0.301, 0.2534], ["O", "4a", 0, 0.3368, 0.78], ["O", "4a", 0, 0.4693, 0.3898]], "relaxed_in": "r²SCAN", "starting_structure": "a measured one from the Crystallography Open Database"}, "values": {"net_doping_per_cm3": [1e+18, 1e+19, 1e+20, 1e+21], "seebeck_coefficient_microvolt_per_K": {"300 K": [750, 551, 353, 155], "600 K": [808, 610, 412, 214], "900 K": [847, 648, 450, 253]}, "seebeck_coefficient_with_scattering_by_density_of_states_microvolt_per_K": {"300 K": [738, 540, 343, 147], "600 K": [786, 587, 389, 188], "900 K": [817, 619, 420, 221]}, "seebeck_coefficient_by_axis_microvolt_per_K": {"a": {"300 K": [746, 547, 348, 146], "600 K": [791, 593, 394, 195], "900 K": [826, 628, 429, 231]}, "b": {"300 K": [788, 590, 394, 225], "600 K": [895, 697, 498, 300], "900 K": [912, 713, 515, 313]}, "c": {"300 K": [757, 559, 362, 177], "600 K": [832, 634, 436, 240], "900 K": [872, 674, 476, 278]}}, "conductivity_over_relaxation_time_1e18_per_ohm_m_s": {"300 K": [0.0077, 0.077, 0.77, 7.3], "600 K": [0.0065, 0.065, 0.65, 6.2], "900 K": [0.0054, 0.054, 0.54, 5.2]}, "conductivity_over_relaxation_time_by_axis_1e18_per_ohm_m_s": {"a": {"300 K": [0.019, 0.19, 1.9, 18], "600 K": [0.015, 0.15, 1.5, 14], "900 K": [0.011, 0.11, 1.1, 11]}, "b": {"300 K": [0.0015, 0.015, 0.15, 1.5], "600 K": [0.0023, 0.023, 0.23, 2.5], "900 K": [0.0028, 0.028, 0.28, 2.9]}, "c": {"300 K": [0.0024, 0.024, 0.23, 2.2], "600 K": [0.0023, 0.023, 0.23, 2.3], "900 K": [0.0021, 0.021, 0.21, 2.1]}}, "fermi_level_below_the_valence_band_top_eV": {"300 K": [-0.17, -0.11, -0.05, 0.02], "600 K": [-0.39, -0.27, -0.15, -0.02], "900 K": [-0.62, -0.44, -0.26, -0.07]}, "conductivity_mass_in_electron_masses": {"300 K": [3.6, 3.6, 3.7, 3.9], "600 K": [4.3, 4.3, 4.4, 4.6], "900 K": [5.2, 5.2, 5.2, 5.4]}, "seebeck_mass_in_electron_masses": {"300 K": [7.3, 7.3, 7.2, 6.4], "600 K": [5.7, 5.7, 5.7, 5.4], "900 K": [5.1, 5.1, 5.1, 5.0]}, "highest_power_factor_over_relaxation_time_1e10_W_per_m_K2_s": {"300 K": 18, "600 K": 28, "900 K": 33}, "doping_at_that_power_factor_per_cm3": {"300 K": 8e+20, "600 K": 1e+21, "900 K": 1e+21}, "seebeck_coefficient_at_that_power_factor_microvolt_per_K": {"300 K": 178, "600 K": 214, "900 K": 253}, "gap_of_these_bands_eV": 3.81}, "ground_state": {"method": "r²SCAN", "program": "dft", "energy_above_hull_meV_per_atom": 0, "magnetic_order": "none"}, "notes_on_the_results": {"notes": ["The bands have a gap of 3.81 eV, against a gap of 3.88 eV without spin–orbit coupling. r²SCAN puts empty f bands too low and filled ones too high, so these results would be unreliable if the narrow f bands of La lay near a band edge, which this calculation doesn't tell.", "Within 0.3 eV of their top, the valence bands have maxima at a point near k = (0.44, 0, 0) (2 valleys, with one spin), at a point near k = (0.5, 0.5, 0.33) (2 valleys, with one spin), at a point near k = (0.45, 0.01, 0) (one valley, with one spin, 0.01 eV lower), at the zone-boundary point k = (0.5, 0.5, 0.5) (one valley, 0.04 eV lower) and further off at other points. Here k is in the reciprocal axes of the conventional cell. Valleys with a barrier of under 15 meV between them count as one. Where the coupling parts the spins, a valley that is named for a point may lie beside it.", "The highest power factor is sought among the dopings of 10¹⁷ to 10²¹ per cm³ that give the coefficient the carriers' own sign, and leave the Fermi level within 0.5 eV of the gap. At 600 and 900 K it is still rising at one of those limits."]}, "run_times": {"this_property": ["r²SCAN+SOC single point with band energies, 3 runs (12 atoms, 48 k-points): from 25 s (bands at 51 k-points) to 90 s (bands at 219 k-points) on 16 vCPUs (AMD EPYC), summing to 2.6 min.", "BoltzTraP2, band interpolation and Boltzmann transport (12 atoms, 28 bands, 272 irreducible k-points): 10 s on 4 vCPUs (Intel Xeon).", "BoltzTraP2, band interpolation and search for valleys (12 atoms, 28 bands, 272 irreducible k-points): 4 s on 4 vCPUs (Intel Xeon).", "Together these used 42 vCPU-minutes."]}}